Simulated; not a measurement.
{"formula": "Zn3Si4O10(OH)2", "space_group": "P-1", "property": "spin–orbit splittings at the band edges", "method": {"name": "r²SCAN with spin–orbit coupling", "program": "dft", "known_error": "In our tests on 11 semiconductors with no atom heavier than tellurium, r²SCAN's split-off energies were typically 5% under the measured ones (in Carrier and Wei, arXiv:cond-mat/0403409), while its gaps are usually too narrow, and its spin splittings have had only one test against measurement (Sakano et al., arXiv:1205.3005)."}, "notes": ["The bands, and so the gap, were made self-consistent with spin–orbit coupling, with no atom moved.", "The crystal has an inversion, which with time reversal keeps every level twofold, so no band's spins are split.", "The remaining notes are on the crystal's structure and ground state.", "The gap in r²SCAN+rVV10 is typically 20 to 30% too narrow, by our tests."], "values": {"r²SCAN_gap_without_the_coupling_eV": 4.46, "r²SCAN_gap_with_the_coupling_eV": 4.45, "valence_top_at": "Γ", "conduction_bottom_at": "Γ", "valence_spin_splitting_meV": 0, "valence_spin_splitting_coefficient_α_eV_Å": 0, "conduction_spin_splitting_meV": 0, "conduction_spin_splitting_coefficient_α_eV_Å": 0}, "structure": {"cell": {"a": 5.294, "b": 5.295, "c": 9.39, "alpha": 79.89, "beta": 84.07, "gamma": 60.17}, "sites": [["Zn", "1a", 0, 0, 0], ["Zn", "2i", 0.333, 0.3341, -0.0002], ["H", "2i", 0.3394, 0.0644, 0.7805], ["Si", "2i", 0.0117, 0.753, 0.7035], ["Si", "2i", 0.3216, 0.5799, 0.2965], ["O", "2i", 0.0048, 0.701, 0.8792], ["O", "2i", 0.1266, 0.8967, 0.3538], ["O", "2i", 0.1782, 0.3706, 0.356], ["O", "2i", 0.3281, 0.6306, 0.1208], ["O", "2i", 0.3375, 0.0334, 0.8847], ["O", "2i", 0.3472, 0.5773, 0.6459]], "relaxed_in": "r²SCAN+rVV10", "starting_structure": "a guess, made by putting other elements into another crystal's structure, and relaxing or resizing it with learned potentials"}, "ground_state": {"method": "r²SCAN+rVV10", "program": "dft", "energy_above_hull_meV_per_atom": 0, "magnetic_order": "none"}, "notes_on_the_results": {"notes": ["Without the coupling, neither edge is a threefold level that lies clear of the other bands, so no split-off energy is given."]}, "run_times": {"this_property": ["r²SCAN single point (21 atoms, 60 k-points): 22 s on 4 vCPUs (Intel Xeon).", "r²SCAN single point (21 atoms, 196 k-points): 19 s on 16 vCPUs (Intel Xeon).", "r²SCAN single point with band energies, 2 runs (21 atoms, 60 k-points): 8 s (bands at 14 k-points) and 14 s (bands at 169 k-points) on 16 vCPUs (Intel Xeon).", "r²SCAN+SOC single point with band energies (21 atoms, 60 k-points, with a search for the band edges over many further k-points): 13 s on 16 vCPUs (AMD EPYC).", "Together these used 16 vCPU-minutes."]}}